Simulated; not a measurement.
{"formula": "Y2Rh5Sb3", "space_group": "Cmc2_1", "property": "Bader charges", "method": {"name": "r²SCAN, with Bader's analysis of the density", "program": "our DFT code", "known_error": "In our tests on over 100 crystals, our DFT code's and VASP's mean charges of an element differed by 0.01 e in the median, and by about 0.3 e at most, in perchlorates, where our DFT code's match a calculation with all the electrons."}, "notes": ["Sites are numbered by element in the order of the structure's list, and are given only where an element's atoms differ by 0.05 e or more.", "A Bader charge is not an oxidation state: in a salt it's usually smaller, and in an alloy it also counts how the atoms share the space.", "Our own script averages the atoms' charges, and gives any maximum of the density on a bond between two like atoms of a non-metal or metalloid to those atoms.", "Electrons between the atoms, as in an electride, count as an atom's unless the density has a maximum there.", "The values leave out spin–orbit coupling."], "caution": "The crystal's structure or ground state is in some doubt; see the notes after the results.", "structure": {"cell": {"a": 4.338, "b": 25.248, "c": 6.994}, "sites": [["Y", "4a", 0, 0.0122, 0], ["Y", "4a", 0, 0.3211, 0.0543], ["Rh", "4a", 0, 0.1017, 0.3842], ["Rh", "4a", 0, 0.2061, 0.8925], ["Rh", "4a", 0, 0.2215, 0.3099], ["Rh", "4a", 0, 0.3781, 0.4924], ["Rh", "4a", 0, 0.4466, 0.1544], ["Sb", "4a", 0, 0.11, 0.7614], ["Sb", "4a", 0, 0.2807, 0.6105], ["Sb", "4a", 0, 0.4476, 0.7758]], "relaxed_in": "r²SCAN", "starting_structure": "a calculated one from the Alexandria database"}, "values": {"mean_charges_e": {"Y": 1.71, "Rh": -0.69, "Sb": 0.02}, "charges_of_unlike_sites_e": {"Y1": 1.66, "Y2": 1.76, "Rh1": -0.72, "Rh2": -0.59, "Rh3": -0.8, "Rh4": -0.48, "Rh5": -0.88, "Sb1": -0.06, "Sb2": 0.36, "Sb3": -0.24}, "mean_basin_volumes_Å3": {"Y": 14.8, "Rh": 20.0, "Sb": 20.6}}, "ground_state": {"method": "r²SCAN", "program": "our DFT code", "energy_above_hull_meV_per_atom": 82, "magnetic_order": "none"}, "notes_on_the_results": {"notes": ["The remaining notes are on the crystal's structure and ground state.", "Started from a learned potential's guess instead, DFT relaxes the crystal into another form, with space group Cmc2_1 and 18.79 Å³ per atom, which is 20 meV per atom lower, and which the energy above the hull doesn't count."]}, "run_times": {"this_property": ["Our DFT code, r²SCAN single point with Bader charges (20 atoms, 288 k-points): 37 s on 16 vCPUs (AMD EPYC)."]}}